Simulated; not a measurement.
{"film": "amorphous In–Ga–Zn oxide (In:Ga:Zn = 1:4:1)", "defect": "one added H", "method": "Plane-wave PAW DFT in VASP 6.6.1, with the potentials In_d, Ga_d_GW, Zn, O and H, at 450 eV, in a periodic amorphous cell of about 72 metal atoms, made self-consistent at the one k-point (¼, ¼, ¼). Each run begins with a rough one in PBEsol, which in a charged cell gives a BRMIX warning, as it starts from neutral atoms. Every run is a single point at a structure that r²SCAN relaxed in our DFT code, in a cell that a learned potential had quenched. A defect's structure is a minimum from a search about one site. It needn't be the lowest there, nor its charge the stable one. The cell has one defect for about 100 O, and a uniform background cancels any charge. Its O are matched to the perfect film's by the least movement, which also names any vacant site, and a distance from the defect is from the nearest of that site and its H. r²SCAN and LAK are meta-GGAs, and HSE06 is a screened hybrid. A shift is a core electron's binding energy, as XPS sees it, less its element's mean in the perfect cell. An initial-state shift has no hole, and is that of the depth of r²SCAN's 1s level, for the metals too. A shift with the hole comes from the cost in total energy of taking an electron from one atom's O 1s, In 3d, Ga 2p or Zn 2p shell and out of the cell, while the valence electrons relax, without spin, and the atoms and the other core electrons are held. That cost less the 1s level's depth is set against its mean over eight O, or two atoms of that metal, drawn at random from the perfect cell, and the difference is added to the initial-state shift. A defect's cell is aligned with the perfect one on the levels of the half of the atoms that lie furthest from the defect. The atoms described are any hydroxyl's O, the nearest metal to any H on metal and, where electrons are trapped, the nearby metal or pair of metals whose spheres gain most s electrons in r²SCAN. Beside an H, those must also match the metals that hold the electrons in our DFT code. If that leaves no O or no metal, the most changed one is added, which is that within 4 Å whose 1s level the defect moves most, up or down. In, Ga and Zn count as bonded to O within 2.65, 2.35 and 2.5 Å, and to H within 2.45, 2.2 and 2.25, and H to O within 1.3.", "film's_making": "The film is modelled by 8 cubic, periodic and stoichiometric cells of 174 atoms, with no surface and no hydrogen of their own. A learned potential cooled each from a melt, at 10 K/ps from 1,900 to 700 K, at no pressure. r²SCAN relaxed the cells to zero pressure, though a cube keeps a shear stress of about 1 GPa, and aged them: it put a vacancy (neutral, and +2) or a proton at each O, or a hydride beside each metal atom, relaxed, undid that and relaxed again, and kept any form that was over 0.04 eV lower with no O–O or metal–metal bond. A wider search can still find lower ones. A sputtered or ALD film isn't made so, and its structure may differ.", "known_errors": "An initial-state shift can have the wrong sign beside a defect: in our first 450 or so defects, r²SCAN's hole added 0.4 to 1.0 eV at a hydroxyl, and took 0.3 to 1.0 eV from a metal with trapped electrons, 0.2 ± 0.1 from a hydride's metal and 0.1 ± 0.2 from an O beside a vacancy. Beside a charged defect that was alone, with no free carriers, the shifts would be roughly 0.2 eV higher for each positive charge and lower for each negative one, which can be 100% of them, and that isn't added. The few drawn atoms leave the zero of the shifts with a hole unsure by about 0.04 eV, or 8% of a shift of 0.5 eV. In five defects' cells, a cutoff of 600 eV or four k-points moved r²SCAN's shifts by at most 0.01 eV, or 2% of their mean size. Between gases, such shifts were within about 5% of those of PySCF with all electrons, though each metal had only two or three gases. No larger cell was tried, and no second code has repeated a film.", "lab_check": "Against hydroxyls' measured O 1s shifts in eight crystalline hydroxides and oxyhydroxides, r²SCAN's were 14% (0.16 eV) off on average, mostly too small, which passes our bar of 25%. LAK's and HSE06's were 12% off. In amorphous InGaZnO₄, ZnGa₂O₄ and ZnAl₂O₄, seven separations of O 1s from a metal's line, less the same in that metal's own oxide, were 92% (0.23 eV) off in r²SCAN, which misses that bar, though the sources themselves scatter by 0.1 to 0.3 eV. The shifts of metal–metal bonds in GaSe and InSe had the right sign and were 33% too small, but are too few for a test. No shift at a vacancy or a hydride was checked.", "series": "XPS shifts: added H atoms in amorphous In–Ga–Zn oxide (In:Ga:Zn = 1:4:1)", "cell": {"name": "cell 2, site 131", "atoms_with_no_defect": "In12 Ga48 Zn12 O102", "side_Å": 12.82, "film's_density_g/cm³": 5.53}, "charge": "−1", "hydrogen_is": "a hydroxyl", "atoms_within_4_Å_of_the_defect_or_described_below,_by_their_numbers_in_this_cell,_xyz_in_Å": "H 174: 0.00 0.00 0.00; O 131: 0.42 0.07 0.90; O 85: -1.19 -0.57 -1.06; Ga 29: 0.06 1.73 1.64; In 0: -0.11 -1.89 1.47; O 107: 2.01 0.65 -1.36; Ga 21: -1.82 1.16 -1.36; O 77: 1.22 -2.36 -0.17; O 162: -0.62 2.46 -0.87; Ga 17: 2.29 -1.12 -1.02; O 73: 1.36 2.81 0.98; O 120: -1.75 2.13 1.78; Ga 48: -2.64 -1.84 -0.66; O 81: -1.75 -2.74 0.68; Zn 69: 2.61 2.09 -0.24; Ga 50: -1.08 -1.09 -3.07; O 172: -1.16 -0.83 3.14; Ga 42: 1.30 1.36 -2.95; O 159: 0.58 -0.26 -3.49; O 149: -3.15 2.05 -0.48; O 95: -3.74 -0.53 0.26; O 142: 0.71 1.52 3.40; O 90: -2.07 0.69 -3.11; Ga 37: -3.48 1.13 1.13; In 1: -0.01 3.65 -2.70", "about_this_form": ["Its H is bonded as at charge +1, and metals nearby trap the two further electrons. Except in Ga-rich films with no In, such forms nearly always lie over their site's form at +1 in HSE06, even with the Fermi level at the conduction edge.", "The film doesn't go back once this defect is undone, so its changes include a lasting rearrangement."], "atoms": [{"line": "O 1s of atom 131", "is": "a hydroxyl's O", "neighbours_(and_how_many_O_each_metal_has)": "Ga at 1.86 Å (4 O), In at 2.11 Å (5 O); H at 0.994 Å", "from_the_defect_Å": 0.99, "in_the_perfect_film": "Ga at 1.80 Å (4 O), In at 2.03 Å (5 O)", "moved_from_there_Å": 0.61, "initial-state_shift_in_r²SCAN_eV": 0.82, "of_which_the_change_from_the_perfect_film_eV": 1.57, "shift_with_the_hole_eV": {"r²SCAN": 1.38, "LAK": 1.49, "HSE06": 1.41}}, {"line": "Ga 2p of atom 42", "is": "a metal with a share of the trapped electrons", "neighbours": "O at 1.85, 1.88 and 2.08 Å; nearest metal In at 2.65 Å", "from_the_defect_Å": 3.49, "in_the_perfect_film": "O at 1.80, 1.81, 1.86 and 1.93 Å; nearest metal Ga at 2.98 Å", "moved_from_there_Å": 0.3, "s_electrons_gained_in_r²SCAN": 0.13, "initial-state_shift_in_r²SCAN_eV": -0.18, "of_which_the_change_from_the_perfect_film_eV": -0.2, "shift_with_the_hole_eV": {"r²SCAN": -0.71, "LAK": -0.75, "HSE06": -0.76}}, {"line": "In 3d of atom 1", "is": "a metal with a share of the trapped electrons", "neighbours": "O at 2.13, 2.18, 2.20 and 2.26 Å; nearest metal Ga at 2.65 Å", "from_the_defect_Å": 4.54, "in_the_perfect_film": "O at 2.04, 2.11, 2.11, 2.19 and 2.22 Å; nearest metal Ga at 2.94 Å", "moved_from_there_Å": 0.81, "s_electrons_gained_in_r²SCAN": 0.1, "initial-state_shift_in_r²SCAN_eV": -0.12, "of_which_the_change_from_the_perfect_film_eV": -0.13, "shift_with_the_hole_eV": {"r²SCAN": -0.58, "LAK": -0.6, "HSE06": -0.61}}], "other_atoms_within_4_Å": {"columns": "the atom (and its neighbours), its distance from the defect in Å, its initial-state shift in r²SCAN, and the change in that from the perfect film, in eV", "rows": ["O 85 (Ga3) 1.70 -0.18 0.35", "Ga 29 (4 O) 2.39 0.18 0.46", "In 0 (5 O) 2.40 0.32 0.63", "O 107 (Ga2Zn) 2.51 -0.20 0.12", "Ga 21 (4 O) 2.55 -0.34 -0.30", "O 77 (InGa2) 2.66 0.14 0.34", "O 162 (InGa2) 2.69 -0.47 -0.75", "Ga 17 (4 O) 2.75 -0.25 0.14", "O 73 (Ga2Zn) 3.27 -0.20 -0.26", "O 120 (Ga2Zn) 3.28 0.49 0.28", "Ga 48 (5 O) 3.29 -0.28 0.06", "O 81 (In2Ga) 3.32 -0.44 0.08", "Zn 69 (4 O) 3.35 -0.23 0.09", "Ga 50 (6 O) 3.43 -0.38 0.20", "O 172 (InGa2, was InGa2Zn) 3.45 0.39 0.10", "O 159 (Ga3) 3.55 -0.69 -0.13", "O 149 (Ga3) 3.79 -0.62 -1.04", "O 95 (Ga3) 3.79 -0.01 -0.17", "O 142 (Ga3) 3.79 0.35 0.20", "O 90 (Ga3) 3.80 -0.04 0.26", "Ga 37 (5 O) 3.83 -0.05 -0.24"]}, "initial-state_shifts_in_r²SCAN_of_the_cell's_101_O_other_than_a_hydroxyl's": {"mean_change_from_the_perfect_film_of_the_13_within_4_Å_eV": -0.05, "greatest_eV": {"here": 1.03, "at_the_same_sites_in_the_perfect_film": 1.29}, "number_over_+0.8_eV": {"here": 2, "at_the_same_sites_in_the_perfect_film": 1}}, "rough_addition_to_the_shifts_beside_the_defect_if_it_were_alone,_with_no_background_or_free_carriers,_as_a_point_charge_in_the_film's_calculated_static_permittivity_eV": -0.23, "mean_seconds_for_one_hole_on_16_vCPUs,_with_the_last_two_starting_from_r²SCAN's_orbitals": {"the start in PBEsol": 249, "r²SCAN": 353, "LAK": 373, "HSE06": 2517}, "run_times": ["r²SCAN ground state, with core levels and field gradients, in VASP, 2 runs (174 to 175 atoms): 448 to 726 s each on 16 vCPUs (AMD EPYC, Intel Xeon).", "single points with a core hole in r²SCAN, then LAK, then HSE06, in VASP, 3 runs (175 atoms): 2,624 to 4,021 s each on 16 vCPUs (AMD EPYC, Intel Xeon).", "LAK ground state, with core levels and field gradients, in VASP (175 atoms): 676 s on 16 vCPUs (Intel Xeon).", "HSE06 ground state, with core levels and field gradients, in VASP (175 atoms): 4,290 s on 16 vCPUs (AMD EPYC)."]}